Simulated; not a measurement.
{"formula": "HgIn2Te4", "space_group": "I-4", "property": "relaxed structure and ground state", "method": {"name": "r²SCAN", "program": "VASP 6.6.1", "in_general": "The crystal is relaxed with density functional theory in VASP, a plane-wave PAW code, using r²SCAN, a meta-GGA functional, with spin. DFT starts from a learned potential's guess (PET-MAD or PET-OMat) where that lies near the starting structure, and from the starting structure too where the guess goes far. A few collinear magnetic orders are tried wherever a moment survives, and the relaxation keeps the starting symmetry unless such an order lowers it. All this is at 0 K, for perfectly ordered crystals, without zero-point energy, spin–orbit coupling, a Hubbard U or long-range dispersion forces. VASP gives the energies, forces and stresses, and our own optimiser moves the atoms and the cell, with the stress corrected for the finite cutoff.", "caveats": ["Spin–orbit coupling, which is left out, may narrow this gap. In our tests on 257 tellurides, pooled over methods from PBE and r²SCAN to hybrids and G₀W₀, it took 0.2 eV off the gap in the median, and up to 0.6.", "Two orderings of Hg and In have been reported. This is the one in I-4, and the one in I-42m is calculated apart."]}, "values": {"volume_Å3_per_atom": 36.24, "density_g_per_cm3": 6.16, "formation_energy_eV_per_atom": -0.411, "cohesive_energy_eV_per_atom": 2.45, "band_gap_eV": 0.94, "least_direct_gap_eV": 0.94, "magnetic_order": "none"}, "structure": {"cell": {"a": 6.353, "c": 12.573}, "sites": [["Hg", "2a", 0, 0, 0], ["In", "2b", 0, 0, 0.5], ["In", "2c", 0, 0.5, 0.25], ["Te", "8g", 0.2258, 0.2691, 0.6368]], "relaxed_in": "r²SCAN", "starting_structure": "a measured one from the Crystallography Open Database", "before_relaxation": {"space_group": "I-4", "cell": {"a": 6.186, "c": 12.37}, "sites": [["Hg", "2a", 0, 0, 0], ["In", "2b", 0, 0, 0.5], ["In", "2c", 0, 0.5, 0.25], ["Te", "8g", 0.23, 0.27, 0.635]]}}, "measured": ["Measured at an unlisted temperature: a = 6.186 Å and c = 12.370 Å (Hahn et al., Zeitschrift für anorganische und allgemeine Chemie 279, 241, 1955; COD 1537380). The relaxed volume is 7.2% larger. In the measured cell, the relaxed fractional coordinates put every atom within 0.04 Å of its measured place."], "notes_on_the_results": {"notes": ["Relaxed HgIn₂Te₄: space group I-4, 7 atoms in the primitive cell, 36.24 Å³ per atom, 6.16 g/cm³", "Neighbours: Hg has 4 Te at 2.85 Å [HgTe₄ tetrahedron]. In1 has 4 Te at 2.82 Å [InTe₄ tetrahedron, angles 105 to 112°]. In2 has 4 Te at 2.83 Å [InTe₄ tetrahedron, angles 105 to 120°]. Te has 2 In at 2.82 and 2.83 Å and 1 Hg at 2.85 Å.", "Formation energy: −0.411 eV per atom, from solid Hg (space group R-3m), tetragonal In (space group I4/mmm) and trigonal Te (space group P3_121).", "Magnetism: no moments survive from a start with parallel spins.", "Band gap (r²SCAN): 0.94 eV, direct, at Γ. Spin–orbit coupling, which is left out, may narrow this gap. In our tests on 257 tellurides, pooled over methods from PBE and r²SCAN to hybrids and G₀W₀, it took 0.2 eV off the gap in the median, and up to 0.6."]}, "run_times": {"this_calculation": ["VASP, r²SCAN single point, 2 runs (7 atoms): 2.2 min (16 k-points, spin-polarised, light settings) and 2.6 min (128 k-points) on 4 vCPUs (Intel Xeon).", "The learned potential PET-OMat, finite-difference Hessian to precondition DFT's relaxation, 2 runs (7 atoms): 8 to 11 s each on 4 vCPUs (Intel Xeon).", "VASP, r²SCAN relaxation (7 atoms, 36 k-points, 3 steps): 4.9 min on 4 vCPUs (Intel Xeon).", "VASP, r²SCAN relaxation (7 atoms, 75 k-points, 3 steps): 2.1 min on 16 vCPUs (AMD EPYC).", "VASP, r²SCAN single point with band energies (7 atoms, 75 k-points, bands at 83 k-points): 9.3 min on 4 vCPUs (Intel Xeon).", "Together these used 1.8 vCPU-hours."]}}